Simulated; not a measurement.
{"formula": "Sc6Mg2C", "space_group": "Fm-3m", "property": "optical response and colour of a metal", "method": {"name": "r²SCAN", "program": "dft", "known_error": "In our tests on 21 metals, its reflectance near 633 nm missed the measured one by 4 percentage points in the median, but by 19 to 28 in copper, TiN and AuAl₂, and in an earlier test by 38 in VN."}, "notes": ["The spectrum is that of independent particles, without local fields or spin–orbit coupling. The free electrons' damping isn't calculated, but taken as 0.1 eV. The transitions between bands are smeared by 0.1 eV, and their lifetimes, which would smooth peaks and dips, are left out.", "A reflectance is a flat surface's at normal incidence, and the colour is that of its mirror reflection in daylight. They and ε are means over polarisations. The film is free-standing and has that mean ε, and the sunlight is AM1.5G. The sphere is far smaller than the wavelength, and a value for a range is a mean over photon energy. The dip is the lowest clear local minimum from 390 to 750 nm, and its place is only rough.", "These are the figures of the magnetic order that is given, and can change much with that order. The plasma energy and colour can be far off if the moments are false.", "The lowest plasmon is taken as the first energy at which ε₁ rises through zero with an ε₂ under 2, or under 5 if that zero is sharp. The strongest peak of energy loss can lie far higher. Over 8 eV ε₁ often grazes zero, so the plasmon can be many eV wide, and another zero could have counted. Its energy hasn't been tested against measurement."], "caution": "The crystal's structure or ground state is in some doubt; see the notes after the results.", "values": {"unscreened_plasma_energy_of_free_electrons_eV": 1.63, "lowest_plasmon_eV": 12.04, "interband_onset_eV": null, "reflectance_percent": {"450 nm": 42, "550 nm": 45, "633 nm": 49, "650 nm": 51}, "permittivity_at_633_nm": {"ε1": -2.1, "ε2": 12}, "dip_in_reflectance": {"wavelength_nm": 520, "reflectance_percent": 39}, "interband_ε2": {"0.5 eV": 49, "0.75 eV": 35, "1 eV": 41, "1.25 eV": 29, "1.5 eV": 19, "2 eV": 12, "3 eV": 9.1, "5 eV": 5.0}, "plasmonic_quality_−ε1/ε2_at_633_nm": 0.17, "colour_CIELAB": {"L*": 73, "a*": 6, "b*": 4, "C*": 7}, "sunlight_absorbed_by_an_opaque_piece_percent": 47, "daylight_through_a_10_nm_film_percent": 40, "absorption_of_a_small_sphere_in_water_um2_per_um3": {"400 to 700 nm": 23, "700 to 1350 nm": 6.3}, "mean_interband_ε2_from_800_to_2500_nm": 35}, "structure": {"cell": {"a": 9.241}, "sites": [["Sc", "24e", 0.2436, 0, 0], ["Mg", "8c", 0.25, 0.25, 0.25], ["C", "4a", 0, 0, 0]], "relaxed_in": "r²SCAN", "starting_structure": "a calculated one from the Alexandria database"}, "ground_state": {"method": "r²SCAN", "program": "dft", "energy_above_hull_meV_per_atom": 0, "magnetic_order": "ferromagnetic", "kind_of_order_is_decided_in_this_method": false}, "notes_on_the_results": {"notes": ["The mean ε₁ first rises through zero at 0.20 eV, but with an ε₂ of 70 that is too damped to count as a plasmon. The lowest zero that is sharp, or has little loss, is the plasmon at 12.04 eV.", "Up to 8 eV, the mean ε₂ of the transitions between bands has local peaks of 52 at 0.6 eV and 11 at 5.5 eV. It is already over 1 at 0.3 eV, the lowest energy that is looked at, so no onset is given. A clear window, in which it stays under 1 just above the plasmon, is looked for only where the plasmon lies under 5 eV.", "Between 0.5 and 5 eV, a small sphere of it in water absorbs with its most prominent peak at 4.56 eV, where its cross-section for each volume is 61 μm² per μm³ and ε is 0.38 + 4.8i. The sphere's plasmon needs ε₁ near −3.5 and a small ε₂.", "The remaining notes are on the crystal's structure and ground state.", "The magnetic order is undecided, since a rougher run with opposed spins, which are slight within the atomic spheres, ended near or below parallel spins and wasn't followed up. DFT often gives a metal weak moments that the real one lacks, so this one's may not be real."]}, "run_times": {"this_property": ["r²SCAN single point with independent-particle optics (9 atoms, 432 k-points, 87 empty bands, k·p interpolation between the k-points, spin-polarised): 10 min on 4 vCPUs (AMD EPYC)."]}}